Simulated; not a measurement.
{"material": "amorphous Ti₀.₇Sm₀.₃O₁.₈₅ on 4H-SiC", "family": "amorphous insulators on GaN and silicon carbide", "design": {"channel": "4H-SiC", "host": "Ti", "guest": "Sm", "share": 0.3, "nitrogen": 0}, "what": "one periodic stack of amorphous Ti₀.₇Sm₀.₃O₁.₈₅ and 4H-SiC(0001), with two interfaces", "formula": "Sm10Ti23C120H24O73Si120", "method": "Quenched from the melt with the learned potential PET-MAD, and partly relaxed in r²SCAN (our DFT code) with the channel's inner planes held. The barriers use this stack's line-up, HSE06 edges for the channel, and dielectric-dependent PBE0 edges for the vibrating glass. The channel is two mirrored halves, whose backs are capped with hydrogen and face each other across a gap.", "check_against_measurements": {"summary": "Barriers for holes were compared with 18 photoemission values from three groups, mostly of simple oxides on GaN. A change of insulator within one group's values was 0.63 eV off, against 1.03 eV for predicting no change, but among the metal oxides alone it was hardly better than predicting no change. Barriers for electrons failed the same check (1.6 eV off, no better than no change), and oxynitrides, the interface's own dipole and the other properties are unchecked.", "properties": {"barrier for holes": {"bar": "missed, with an error in a change of 0.63 eV, where 0.5 was allowed and predicting no change gives 1.03", "least_change_taken_as_resolved": "0.65 eV"}}, "failed": {"barrier for electrons": "an error in a change of 1.63 eV, against a bar of 0.50 and 1.60 for predicting no change"}}, "known_limit": "Against 12 measured cases on GaN and SiC, ten of this method's conduction edges were within about 0.8 eV, as often high as low. MgO's was about 3 eV too low, and that of an oxide of Al and Ti 1.5 eV too high. So a change in the barrier for electrons between insulators was no better than predicting none. Where our DFT code holds a lanthanide's 4f shell in the core, it uses pslibrary's PAW files with an added f projector. That projector was set by agreement with VASP, so a repeat in VASP isn't wholly independent.", "caveats": ["The learned potential treated Sm as Y. DFT has Sm with its 4f shell in the core, so the edges leave out any 4f levels.", "By our own rule, a cell is partly crystallised if its cations' strongest Bragg peak is over half a perfect crystal's. Glassy ones have 0.15 to 0.4 of it, and some lie between.", "The hybrid's gaps of these glasses can miss those of real films by about 2 eV either way. Silica's is 9.9 eV against a measured 8.9 (Afanas'ev and Stesmans, 2000), and MgO's barriers on GaN are 2.3 eV for holes and 0.1 for electrons, against a measured 1.2 and 2.8 (Supardan and colleagues, 2019)."], "quench_ps": 13.8, "partly_crystallised": false, "strongest_bragg_peak_of_the_cations": 0.226, "barriers_ev": {"electrons": -0.849, "holes": 2.512}, "r2scan_gap_at_one_k_point_ev": 1.089, "largest_force_left_ev_angstrom": 0.568, "structure_from_learned_potential": {"lattice_angstrom": [[9.228, 5.328, 0.0], [-9.228, 5.328, 0.0], [0.0, 0.0, 45.504]], "sites_fractional": [["Si", 0.9998, 0.5, 0.6023], ["Si", 0.1663, 0.8338, 0.6011], ["Si", 0.9974, 0.9946, 0.6021], ["Si", 0.1722, 0.3313, 0.6027], ["Si", 0.3249, 0.6604, 0.6041], ["Si", 0.3332, 0.1644, 0.6008], ["Si", 0.5032, 0.5004, 0.6012], ["Si", 0.6649, 0.8282, 0.6021], ["Si", 0.5004, 0.9989, 0.603], ["Si", 0.6695, 0.331, 0.6016], ["Si", 0.8314, 0.6655, 0.6018], ["Si", 0.836, 0.1687, 0.6029], ["C", 0.1649, 0.6662, 0.5883], ["C", 0.3339, 0.9989, 0.5878], ["C", 0.165, 0.1625, 0.5881], ["C", 0.3351, 0.4997, 0.5888], ["C", 0.4963, 0.8283, 0.5899], ["C", 0.5014, 0.3323, 0.5883], ["C", 0.6667, 0.6649, 0.5873], ["C", 0.8318, 0.9988, 0.5892], ["C", 0.6683, 0.1644, 0.5882], ["C", 0.8338, 0.4998, 0.5882], ["C", 0.9985, 0.8309, 0.5877], ["C", 0.0044, 0.3342, 0.5889], ["Si", 0.1664, 0.6665, 0.547], ["Si", 0.3334, 0.9998, 0.5468], ["Si", 0.166, 0.1658, 0.5469], ["Si", 0.3335, 0.5003, 0.5472], ["Si", 0.4989, 0.832, 0.5477], ["Si", 0.5004, 0.3333, 0.5468], ["Si", 0.6666, 0.6663, 0.5465], ["Si", 0.8329, 0.0, 0.5473], ["Si", 0.6671, 0.1661, 0.5471], ["Si", 0.8336, 0.5001, 0.5469], ["Si", 0.9997, 0.8329, 0.5467], ["Si", 0.0008, 0.3335, 0.5473], ["C", 0.1667, 0.5, 0.5332], ["C", 0.3333, 0.8333, 0.5332], ["C", 0.1667, 1.0, 0.5332], ["C", 0.3333, 0.3333, 0.5332], ["C", 0.5, 0.6667, 0.5332], ["C", 0.5, 0.1667, 0.5332], ["C", 0.6667, 0.5, 0.5332], ["C", 0.8333, 0.8333, 0.5332], ["C", 0.6667, 1.0, 0.5332], ["C", 0.8333, 0.3333, 0.5332], ["C", 0.0, 0.6667, 0.5332], ["C", 0.0, 0.1667, 0.5332], ["Si", 0.1667, 0.5, 0.4916], ["Si", 0.3333, 0.8333, 0.4916], ["Si", 0.1667, 1.0, 0.4916], ["Si", 0.3333, 0.3333, 0.4916], ["Si", 0.5, 0.6667, 0.4916], ["Si", 0.5, 0.1667, 0.4916], ["Si", 0.6667, 0.5, 0.4916], ["Si", 0.8333, 0.8333, 0.4916], ["Si", 0.6667, 1.0, 0.4916], ["Si", 0.8333, 0.3333, 0.4916], ["Si", 0.0, 0.6667, 0.4916], ["Si", 0.0, 0.1667, 0.4916], ["C", 0.1667, 0.6667, 0.4777], ["C", 0.3333, 0.0, 0.4777], ["C", 0.1667, 0.1667, 0.4777], ["C", 0.3333, 0.5, 0.4777], ["C", 0.5, 0.8333, 0.4777], ["C", 0.5, 0.3333, 0.4777], ["C", 0.6667, 0.6667, 0.4777], ["C", 0.8333, 0.0, 0.4777], ["C", 0.6667, 0.1667, 0.4777], ["C", 0.8333, 0.5, 0.4777], ["C", 0.0, 0.8333, 0.4777], ["C", 0.0, 0.3333, 0.4777], ["Si", 0.1667, 0.6667, 0.4362], ["Si", 0.3333, 0.0, 0.4362], ["Si", 0.1667, 0.1667, 0.4362], ["Si", 0.3333, 0.5, 0.4362], ["Si", 0.5, 0.8333, 0.4362], ["Si", 0.5, 0.3333, 0.4362], ["Si", 0.6667, 0.6667, 0.4362], ["Si", 0.8333, 0.0, 0.4362], ["Si", 0.6667, 0.1667, 0.4362], ["Si", 0.8333, 0.5, 0.4362], ["Si", 0.0, 0.8333, 0.4362], ["Si", 0.0, 0.3333, 0.4362], ["C", 1.0, 0.5, 0.4225], ["C", 0.1667, 0.8333, 0.4225], ["C", 0.0, 0.0, 0.4225], ["C", 0.1667, 0.3333, 0.4225], ["C", 0.3333, 0.6667, 0.4225], ["C", 0.3333, 0.1667, 0.4225], ["C", 0.5, 0.5, 0.4225], ["C", 0.6667, 0.8333, 0.4225], ["C", 0.5, 1.0, 0.4225], ["C", 0.6667, 0.3333, 0.4225], ["C", 0.8333, 0.6667, 0.4225], ["C", 0.8333, 0.1667, 0.4225], ["Si", 1.0, 0.5, 0.3809], ["Si", 0.1667, 0.8333, 0.3809], ["Si", 0.0, 0.0, 0.3809], ["Si", 0.1667, 0.3333, 0.3809], ["Si", 0.3333, 0.6667, 0.3809], ["Si", 0.3333, 0.1667, 0.3809], ["Si", 0.5, 0.5, 0.3809], ["Si", 0.6667, 0.8333, 0.3809], ["Si", 0.5, 1.0, 0.3809], ["Si", 0.6667, 0.3333, 0.3809], ["Si", 0.8333, 0.6667, 0.3809], ["Si", 0.8333, 0.1667, 0.3809], ["C", 0.1667, 0.6667, 0.367], ["C", 0.3333, 0.0, 0.367], ["C", 0.1667, 0.1667, 0.367], ["C", 0.3333, 0.5, 0.367], ["C", 0.5, 0.8333, 0.367], ["C", 0.5, 0.3333, 0.367], ["C", 0.6667, 0.6667, 0.367], ["C", 0.8333, 0.0, 0.367], ["C", 0.6667, 0.1667, 0.367], ["C", 0.8333, 0.5, 0.367], ["C", 0.0, 0.8333, 0.367], ["C", 0.0, 0.3333, 0.367], ["H", 0.1667, 0.6667, 0.3435], ["H", 0.3333, 0.0, 0.3435], ["H", 0.1667, 0.1667, 0.3435], ["H", 0.3333, 0.5, 0.3435], ["H", 0.5, 0.8333, 0.3435], ["H", 0.5, 0.3333, 0.3435], ["H", 0.6667, 0.6667, 0.3435], ["H", 0.8333, 0.0, 0.3435], ["H", 0.6667, 0.1667, 0.3435], ["H", 0.8333, 0.5, 0.3435], ["H", 0.0, 0.8333, 0.3435], ["H", 0.0, 0.3333, 0.3435], ["Si", 0.9999, 0.5044, 0.9994], ["Si", 0.1661, 0.8383, 0.9993], ["Si", 0.0065, 0.0081, 0.0021], ["Si", 0.1711, 0.343, 0.0015], ["Si", 0.3302, 0.6719, 0.0005], ["Si", 0.3349, 0.1694, 0.0008], ["Si", 0.4983, 0.5022, 0.9993], ["Si", 0.6626, 0.833, 0.9992], ["Si", 0.5059, 0.0071, 0.0002], ["Si", 0.6642, 0.3395, 0.9986], ["Si", 0.8367, 0.6767, 0.998], ["Si", 0.8405, 0.1751, 0.9982], ["C", 0.1639, 0.6708, 0.0137], ["C", 0.3354, 0.0025, 0.0137], ["C", 0.1708, 0.1737, 0.0149], ["C", 0.3368, 0.5081, 0.0146], ["C", 0.5004, 0.8376, 0.014], ["C", 0.4992, 0.3369, 0.0142], ["C", 0.6674, 0.6693, 0.0127], ["C", 0.8333, 0.003, 0.0125], ["C", 0.6725, 0.1751, 0.0128], ["C", 0.8329, 0.5064, 0.0121], ["C", 0.0011, 0.8381, 0.0142], ["C", 0.0012, 0.339, 0.014], ["Si", 0.166, 0.6672, 0.0551], ["Si", 0.3336, 0.0001, 0.0552], ["Si", 0.1677, 0.1679, 0.0558], ["Si", 0.3343, 0.5016, 0.0555], ["Si", 0.5002, 0.8339, 0.0552], ["Si", 0.4999, 0.334, 0.0553], ["Si", 0.6669, 0.667, 0.0547], ["Si", 0.8327, 0.0004, 0.0548], ["Si", 0.6681, 0.1686, 0.0547], ["Si", 0.833, 0.5013, 0.0544], ["Si", 0.9999, 0.8335, 0.0554], ["Si", 0.9996, 0.3343, 0.0552], ["C", 0.1667, 0.5, 0.069], ["C", 0.3333, 0.8333, 0.069], ["C", 0.1667, 1.0, 0.069], ["C", 0.3333, 0.3333, 0.069], ["C", 0.5, 0.6667, 0.069], ["C", 0.5, 0.1667, 0.069], ["C", 0.6667, 0.5, 0.069], ["C", 0.8333, 0.8333, 0.069], ["C", 0.6667, 1.0, 0.069], ["C", 0.8333, 0.3333, 0.069], ["C", 0.0, 0.6667, 0.069], ["C", 0.0, 0.1667, 0.069], ["Si", 0.1667, 0.5, 0.1107], ["Si", 0.3333, 0.8333, 0.1107], ["Si", 0.1667, 1.0, 0.1107], ["Si", 0.3333, 0.3333, 0.1107], ["Si", 0.5, 0.6667, 0.1107], ["Si", 0.5, 0.1667, 0.1107], ["Si", 0.6667, 0.5, 0.1107], ["Si", 0.8333, 0.8333, 0.1107], ["Si", 0.6667, 1.0, 0.1107], ["Si", 0.8333, 0.3333, 0.1107], ["Si", 0.0, 0.6667, 0.1107], ["Si", 0.0, 0.1667, 0.1107], ["C", 0.1667, 0.6667, 0.1245], ["C", 0.3333, 0.0, 0.1245], ["C", 0.1667, 0.1667, 0.1245], ["C", 0.3333, 0.5, 0.1245], ["C", 0.5, 0.8333, 0.1245], ["C", 0.5, 0.3333, 0.1245], ["C", 0.6667, 0.6667, 0.1245], ["C", 0.8333, 0.0, 0.1245], ["C", 0.6667, 0.1667, 0.1245], ["C", 0.8333, 0.5, 0.1245], ["C", 0.0, 0.8333, 0.1245], ["C", 0.0, 0.3333, 0.1245], ["Si", 0.1667, 0.6667, 0.166], ["Si", 0.3333, 0.0, 0.166], ["Si", 0.1667, 0.1667, 0.166], ["Si", 0.3333, 0.5, 0.166], ["Si", 0.5, 0.8333, 0.166], ["Si", 0.5, 0.3333, 0.166], ["Si", 0.6667, 0.6667, 0.166], ["Si", 0.8333, 0.0, 0.166], ["Si", 0.6667, 0.1667, 0.166], ["Si", 0.8333, 0.5, 0.166], ["Si", 0.0, 0.8333, 0.166], ["Si", 0.0, 0.3333, 0.166], ["C", 1.0, 0.5, 0.1797], ["C", 0.1667, 0.8333, 0.1797], ["C", 0.0, 0.0, 0.1797], ["C", 0.1667, 0.3333, 0.1797], ["C", 0.3333, 0.6667, 0.1797], ["C", 0.3333, 0.1667, 0.1797], ["C", 0.5, 0.5, 0.1797], ["C", 0.6667, 0.8333, 0.1797], ["C", 0.5, 1.0, 0.1797], ["C", 0.6667, 0.3333, 0.1797], ["C", 0.8333, 0.6667, 0.1797], ["C", 0.8333, 0.1667, 0.1797], ["Si", 1.0, 0.5, 0.2213], ["Si", 0.1667, 0.8333, 0.2213], ["Si", 0.0, 0.0, 0.2213], ["Si", 0.1667, 0.3333, 0.2213], ["Si", 0.3333, 0.6667, 0.2213], ["Si", 0.3333, 0.1667, 0.2213], ["Si", 0.5, 0.5, 0.2213], ["Si", 0.6667, 0.8333, 0.2213], ["Si", 0.5, 1.0, 0.2213], ["Si", 0.6667, 0.3333, 0.2213], ["Si", 0.8333, 0.6667, 0.2213], ["Si", 0.8333, 0.1667, 0.2213], ["C", 0.1667, 0.6667, 0.2352], ["C", 0.3333, 0.0, 0.2352], ["C", 0.1667, 0.1667, 0.2352], ["C", 0.3333, 0.5, 0.2352], ["C", 0.5, 0.8333, 0.2352], ["C", 0.5, 0.3333, 0.2352], ["C", 0.6667, 0.6667, 0.2352], ["C", 0.8333, 0.0, 0.2352], ["C", 0.6667, 0.1667, 0.2352], ["C", 0.8333, 0.5, 0.2352], ["C", 0.0, 0.8333, 0.2352], ["C", 0.0, 0.3333, 0.2352], ["H", 0.1667, 0.6667, 0.2587], ["H", 0.3333, 0.0, 0.2587], ["H", 0.1667, 0.1667, 0.2587], ["H", 0.3333, 0.5, 0.2587], ["H", 0.5, 0.8333, 0.2587], ["H", 0.5, 0.3333, 0.2587], ["H", 0.6667, 0.6667, 0.2587], ["H", 0.8333, 0.0, 0.2587], ["H", 0.6667, 0.1667, 0.2587], ["H", 0.8333, 0.5, 0.2587], ["H", 0.0, 0.8333, 0.2587], ["H", 0.0, 0.3333, 0.2587], ["O", 0.9929, 0.5028, 0.9632], ["Sm", 0.4474, 0.6513, 0.9349], ["O", 0.1724, 0.633, 0.7782], ["Sm", 0.0824, 0.2099, 0.933], ["O", 0.2766, 0.5536, 0.7008], ["O", 0.4912, 0.496, 0.9632], ["O", 0.5798, 0.8811, 0.785], ["Sm", 0.0753, 0.7965, 0.8689], ["O", 0.4648, 0.2343, 0.6857], ["O", 0.1909, 0.0485, 0.7606], ["Ti", 0.153, 0.5895, 0.6711], ["O", 0.3431, 0.5876, 0.8859], ["O", 0.2422, 0.2845, 0.6909], ["O", 0.6439, 0.8211, 0.9629], ["O", 0.1916, 0.6962, 0.8467], ["O", 0.8528, 0.1871, 0.6389], ["O", 0.0623, 0.3845, 0.9084], ["Ti", 0.1545, 0.3077, 0.8242], ["O", 0.5137, 0.5017, 0.638], ["Ti", 0.6537, 0.675, 0.6651], ["Sm", 0.3521, 0.0036, 0.67], ["Sm", 0.9907, 0.0664, 0.7582], ["O", 0.826, 0.6766, 0.6376], ["O", 0.7043, 0.53, 0.7366], ["O", 0.5592, 0.2017, 0.7425], ["Ti", 0.4294, 0.749, 0.7079], ["O", 0.4811, 0.8648, 0.9156], ["Ti", 0.378, 0.1629, 0.7649], ["Ti", 0.9738, 0.5607, 0.7663], ["O", 0.3021, 0.4723, 0.8061], ["Sm", 0.6901, 0.001, 0.9347], ["Ti", 0.634, 0.7514, 0.774], ["O", 0.1929, 0.3223, 0.6382], ["O", 0.284, 0.9884, 0.8437], ["O", 0.0878, 0.3936, 0.8491], ["Ti", 0.1686, 0.5543, 0.8734], ["Sm", 0.0219, 0.1658, 0.6682], ["O", 0.741, 0.1861, 0.6921], ["O", 0.5419, 0.3319, 0.857], ["O", 0.8562, 0.1771, 0.9619], ["O", 0.8457, 0.5159, 0.7974], ["O", 0.6645, 0.8043, 0.6376], ["O", 0.3092, 0.3176, 0.9178], ["O", 0.5972, 0.5008, 0.9056], ["O", 0.5062, 0.4878, 0.6924], ["O", 0.6421, 0.3439, 0.963], ["Ti", 0.8213, 0.3337, 0.6636], ["O", 0.993, 0.4977, 0.6385], ["O", 0.4985, 0.9169, 0.73], ["O", 0.8271, 0.7398, 0.6896], ["O", 0.1744, 0.3519, 0.9666], ["O", 0.9678, 0.1457, 0.7155], ["Ti", 0.2757, 0.5349, 0.7714], ["O", 0.5199, 0.0158, 0.9645], ["O", 0.9895, 0.7067, 0.7456], ["O", 0.4799, 0.191, 0.9138], ["O", 0.1137, 0.9113, 0.91], ["Ti", 0.3783, 0.1816, 0.8381], ["O", 0.8269, 0.6044, 0.8603], ["O", 0.0307, 0.1816, 0.8003], ["Ti", 0.3336, 0.4235, 0.7182], ["O", 0.4179, 0.0154, 0.7826], ["Ti", 0.9721, 0.4701, 0.9244], ["O", 0.1886, 0.379, 0.7491], ["O", 0.1255, 0.97, 0.6846], ["O", 0.3978, 0.2432, 0.8016], ["O", 0.5806, 0.7618, 0.6892], ["Ti", 0.6955, 0.4424, 0.8833], ["Ti", 0.8652, 0.6153, 0.7121], ["O", 0.758, 0.4367, 0.6914], ["O", 0.0331, 0.0241, 0.9661], ["O", 0.7974, 0.8551, 0.7568], ["O", 0.1622, 0.8424, 0.6373], ["Ti", 0.009, 0.8229, 0.6635], ["O", 0.0289, 0.667, 0.6838], ["O", 0.3418, 0.1662, 0.9644], ["O", 0.3202, 0.6754, 0.965], ["O", 0.6812, 0.6728, 0.8058], ["O", 0.4935, 0.0016, 0.6379], ["O", 0.0755, 0.6293, 0.8994], ["O", 0.6875, 0.3299, 0.637], ["Ti", 0.581, 0.0273, 0.7609], ["O", 0.005, 0.3842, 0.6843], ["O", 0.7971, 0.3835, 0.9046], ["O", 0.2462, 0.2361, 0.85], ["Sm", 0.3957, 0.4191, 0.8792], ["O", 0.4133, 0.3286, 0.7408], ["Ti", 0.586, 0.3551, 0.7184], ["Ti", 0.392, 0.33, 0.6637], ["Sm", 0.347, 0.9616, 0.9327], ["O", 0.7806, 0.1375, 0.7546], ["O", 0.0098, 0.7976, 0.8195], ["Ti", 0.4792, 0.3134, 0.9402], ["O", 0.8544, 0.7097, 0.9617], ["O", 0.9915, 0.9828, 0.6381], ["O", 0.8846, 0.9598, 0.9197], ["O", 0.4464, 0.6323, 0.7487], ["O", 0.1599, 0.849, 0.9635], ["O", 0.2828, 0.6314, 0.6392], ["O", 0.3105, 0.7876, 0.6858], ["Sm", 0.2328, 0.8379, 0.8056], ["Ti", 0.8729, 0.2479, 0.721], ["O", 0.3396, 0.172, 0.6369], ["Ti", 0.9746, 0.874, 0.9394], ["Ti", 0.8261, 0.6445, 0.8193], ["O", 0.9226, 0.4309, 0.7384]]}, "structure_after_r2scan": {"lattice_angstrom": [[9.228, 5.328, 0.0], [-9.228, 5.328, 0.0], [0.0, 0.0, 45.504]], "sites_fractional": [["Si", 0.9951, 0.4977, 0.6004], ["Si", 0.1613, 0.8299, 0.6015], ["Si", 0.9943, 0.9926, 0.6022], ["Si", 0.1707, 0.3285, 0.6036], ["Si", 0.3221, 0.6579, 0.6036], ["Si", 0.3304, 0.1624, 0.6014], ["Si", 0.4998, 0.4983, 0.6015], ["Si", 0.6613, 0.8261, 0.6025], ["Si", 0.4973, 0.9956, 0.6035], ["Si", 0.6682, 0.3287, 0.6023], ["Si", 0.8275, 0.6632, 0.6018], ["Si", 0.8343, 0.1669, 0.6021], ["C", 0.1623, 0.6646, 0.588], ["C", 0.3306, 0.9963, 0.5886], ["C", 0.1626, 0.1606, 0.5885], ["C", 0.3323, 0.4969, 0.5891], ["C", 0.4939, 0.8265, 0.59], ["C", 0.4998, 0.3305, 0.5892], ["C", 0.6632, 0.6631, 0.5876], ["C", 0.829, 0.9965, 0.5894], ["C", 0.6653, 0.162, 0.5886], ["C", 0.829, 0.4974, 0.5878], ["C", 0.9956, 0.829, 0.588], ["C", 0.0033, 0.3327, 0.589], ["Si", 0.1662, 0.6666, 0.5468], ["Si", 0.3327, 0.9992, 0.5471], ["Si", 0.1656, 0.1654, 0.547], ["Si", 0.3331, 0.4997, 0.5473], ["Si", 0.4986, 0.8317, 0.5477], ["Si", 0.5004, 0.333, 0.5471], ["Si", 0.6658, 0.6659, 0.5466], ["Si", 0.8322, 0.9994, 0.5473], ["Si", 0.6664, 0.1657, 0.5472], ["Si", 0.8322, 0.4996, 0.5466], ["Si", 0.9993, 0.8326, 0.5468], ["Si", 0.0012, 0.3332, 0.5472], ["C", 0.1667, 0.5, 0.5332], ["C", 0.3333, 0.8333, 0.5332], ["C", 0.1667, 1.0, 0.5332], ["C", 0.3333, 0.3333, 0.5332], ["C", 0.5, 0.6667, 0.5332], ["C", 0.5, 0.1667, 0.5332], ["C", 0.6667, 0.5, 0.5332], ["C", 0.8333, 0.8333, 0.5332], ["C", 0.6667, 1.0, 0.5332], ["C", 0.8333, 0.3333, 0.5332], ["C", 0.0, 0.6667, 0.5332], ["C", 0.0, 0.1667, 0.5332], ["Si", 0.1667, 0.5, 0.4916], ["Si", 0.3333, 0.8333, 0.4916], ["Si", 0.1667, 1.0, 0.4916], ["Si", 0.3333, 0.3333, 0.4916], ["Si", 0.5, 0.6667, 0.4916], ["Si", 0.5, 0.1667, 0.4916], ["Si", 0.6667, 0.5, 0.4916], ["Si", 0.8333, 0.8333, 0.4916], ["Si", 0.6667, 1.0, 0.4916], ["Si", 0.8333, 0.3333, 0.4916], ["Si", 0.0, 0.6667, 0.4916], ["Si", 0.0, 0.1667, 0.4916], ["C", 0.1667, 0.6667, 0.4777], ["C", 0.3333, 0.0, 0.4777], ["C", 0.1667, 0.1667, 0.4777], ["C", 0.3333, 0.5, 0.4777], ["C", 0.5, 0.8333, 0.4777], ["C", 0.5, 0.3333, 0.4777], ["C", 0.6667, 0.6667, 0.4777], ["C", 0.8333, 0.0, 0.4777], ["C", 0.6667, 0.1667, 0.4777], ["C", 0.8333, 0.5, 0.4777], ["C", 0.0, 0.8333, 0.4777], ["C", 0.0, 0.3333, 0.4777], ["Si", 0.1667, 0.6667, 0.4362], ["Si", 0.3333, 0.0, 0.4362], ["Si", 0.1667, 0.1667, 0.4362], ["Si", 0.3333, 0.5, 0.4362], ["Si", 0.5, 0.8333, 0.4362], ["Si", 0.5, 0.3333, 0.4362], ["Si", 0.6667, 0.6667, 0.4362], ["Si", 0.8333, 0.0, 0.4362], ["Si", 0.6667, 0.1667, 0.4362], ["Si", 0.8333, 0.5, 0.4362], ["Si", 0.0, 0.8333, 0.4362], ["Si", 0.0, 0.3333, 0.4362], ["C", 1.0, 0.5, 0.4225], ["C", 0.1667, 0.8333, 0.4225], ["C", 0.0, 0.0, 0.4225], ["C", 0.1667, 0.3333, 0.4225], ["C", 0.3333, 0.6667, 0.4225], ["C", 0.3333, 0.1667, 0.4225], ["C", 0.5, 0.5, 0.4225], ["C", 0.6667, 0.8333, 0.4225], ["C", 0.5, 1.0, 0.4225], ["C", 0.6667, 0.3333, 0.4225], ["C", 0.8333, 0.6667, 0.4225], ["C", 0.8333, 0.1667, 0.4225], ["Si", 1.0, 0.5, 0.3809], ["Si", 0.1667, 0.8333, 0.3809], ["Si", 0.0, 0.0, 0.3809], ["Si", 0.1667, 0.3333, 0.3809], ["Si", 0.3333, 0.6667, 0.3809], ["Si", 0.3333, 0.1667, 0.3809], ["Si", 0.5, 0.5, 0.3809], ["Si", 0.6667, 0.8333, 0.3809], ["Si", 0.5, 1.0, 0.3809], ["Si", 0.6667, 0.3333, 0.3809], ["Si", 0.8333, 0.6667, 0.3809], ["Si", 0.8333, 0.1667, 0.3809], ["C", 0.1667, 0.6667, 0.367], ["C", 0.3333, 0.0, 0.367], ["C", 0.1667, 0.1667, 0.367], ["C", 0.3333, 0.5, 0.367], ["C", 0.5, 0.8333, 0.367], ["C", 0.5, 0.3333, 0.367], ["C", 0.6667, 0.6667, 0.367], ["C", 0.8333, 0.0, 0.367], ["C", 0.6667, 0.1667, 0.367], ["C", 0.8333, 0.5, 0.367], ["C", 0.0, 0.8333, 0.367], ["C", 0.0, 0.3333, 0.367], ["H", 0.1667, 0.6667, 0.3435], ["H", 0.3333, 0.0, 0.3435], ["H", 0.1667, 0.1667, 0.3435], ["H", 0.3333, 0.5, 0.3435], ["H", 0.5, 0.8333, 0.3435], ["H", 0.5, 0.3333, 0.3435], ["H", 0.6667, 0.6667, 0.3435], ["H", 0.8333, 0.0, 0.3435], ["H", 0.6667, 0.1667, 0.3435], ["H", 0.8333, 0.5, 0.3435], ["H", 0.0, 0.8333, 0.3435], ["H", 0.0, 0.3333, 0.3435], ["Si", 0.0014, 0.5032, 0.9994], ["Si", 0.1661, 0.8375, 0.0], ["Si", 0.0058, 0.0062, 0.0018], ["Si", 0.1725, 0.3417, 0.0001], ["Si", 0.3318, 0.6746, 0.0002], ["Si", 0.3363, 0.1716, 0.9994], ["Si", 0.5035, 0.5032, 0.0005], ["Si", 0.6634, 0.832, 0.9991], ["Si", 0.5086, 0.0069, 0.9999], ["Si", 0.6677, 0.3387, 0.9999], ["Si", 0.8375, 0.6743, 0.9993], ["Si", 0.8414, 0.1764, 0.998], ["C", 0.1649, 0.6703, 0.0139], ["C", 0.3373, 0.0046, 0.0126], ["C", 0.1715, 0.1734, 0.014], ["C", 0.3382, 0.5081, 0.0135], ["C", 0.5016, 0.8377, 0.014], ["C", 0.5007, 0.3359, 0.0142], ["C", 0.6694, 0.6697, 0.0134], ["C", 0.834, 0.0033, 0.0119], ["C", 0.6735, 0.1744, 0.0131], ["C", 0.8353, 0.5054, 0.0127], ["C", 0.0017, 0.838, 0.0147], ["C", 0.0044, 0.3388, 0.0136], ["Si", 0.166, 0.667, 0.0552], ["Si", 0.3341, 0.0008, 0.0548], ["Si", 0.1679, 0.1679, 0.0554], ["Si", 0.3342, 0.5016, 0.0551], ["Si", 0.5002, 0.8338, 0.0552], ["Si", 0.4997, 0.3333, 0.0554], ["Si", 0.6671, 0.6672, 0.0551], ["Si", 0.8327, 0.0004, 0.0546], ["Si", 0.6683, 0.1681, 0.0549], ["Si", 0.8336, 0.501, 0.0548], ["Si", 1.0, 0.8335, 0.0556], ["Si", 0.0004, 0.334, 0.055], ["C", 0.1667, 0.5, 0.069], ["C", 0.3333, 0.8333, 0.069], ["C", 0.1667, 1.0, 0.069], ["C", 0.3333, 0.3333, 0.069], ["C", 0.5, 0.6667, 0.069], ["C", 0.5, 0.1667, 0.069], ["C", 0.6667, 0.5, 0.069], ["C", 0.8333, 0.8333, 0.069], ["C", 0.6667, 1.0, 0.069], ["C", 0.8333, 0.3333, 0.069], ["C", 0.0, 0.6667, 0.069], ["C", 0.0, 0.1667, 0.069], ["Si", 0.1667, 0.5, 0.1107], ["Si", 0.3333, 0.8333, 0.1107], ["Si", 0.1667, 1.0, 0.1107], ["Si", 0.3333, 0.3333, 0.1107], ["Si", 0.5, 0.6667, 0.1107], ["Si", 0.5, 0.1667, 0.1107], ["Si", 0.6667, 0.5, 0.1107], ["Si", 0.8333, 0.8333, 0.1107], ["Si", 0.6667, 1.0, 0.1107], ["Si", 0.8333, 0.3333, 0.1107], ["Si", 0.0, 0.6667, 0.1107], ["Si", 0.0, 0.1667, 0.1107], ["C", 0.1667, 0.6667, 0.1245], ["C", 0.3333, 0.0, 0.1245], ["C", 0.1667, 0.1667, 0.1245], ["C", 0.3333, 0.5, 0.1245], ["C", 0.5, 0.8333, 0.1245], ["C", 0.5, 0.3333, 0.1245], ["C", 0.6667, 0.6667, 0.1245], ["C", 0.8333, 0.0, 0.1245], ["C", 0.6667, 0.1667, 0.1245], ["C", 0.8333, 0.5, 0.1245], ["C", 0.0, 0.8333, 0.1245], ["C", 0.0, 0.3333, 0.1245], ["Si", 0.1667, 0.6667, 0.166], ["Si", 0.3333, 0.0, 0.166], ["Si", 0.1667, 0.1667, 0.166], ["Si", 0.3333, 0.5, 0.166], ["Si", 0.5, 0.8333, 0.166], ["Si", 0.5, 0.3333, 0.166], ["Si", 0.6667, 0.6667, 0.166], ["Si", 0.8333, 0.0, 0.166], ["Si", 0.6667, 0.1667, 0.166], ["Si", 0.8333, 0.5, 0.166], ["Si", 0.0, 0.8333, 0.166], ["Si", 0.0, 0.3333, 0.166], ["C", 1.0, 0.5, 0.1797], ["C", 0.1667, 0.8333, 0.1797], ["C", 0.0, 0.0, 0.1797], ["C", 0.1667, 0.3333, 0.1797], ["C", 0.3333, 0.6667, 0.1797], ["C", 0.3333, 0.1667, 0.1797], ["C", 0.5, 0.5, 0.1797], ["C", 0.6667, 0.8333, 0.1797], ["C", 0.5, 1.0, 0.1797], ["C", 0.6667, 0.3333, 0.1797], ["C", 0.8333, 0.6667, 0.1797], ["C", 0.8333, 0.1667, 0.1797], ["Si", 1.0, 0.5, 0.2213], ["Si", 0.1667, 0.8333, 0.2213], ["Si", 0.0, 0.0, 0.2213], ["Si", 0.1667, 0.3333, 0.2213], ["Si", 0.3333, 0.6667, 0.2213], ["Si", 0.3333, 0.1667, 0.2213], ["Si", 0.5, 0.5, 0.2213], ["Si", 0.6667, 0.8333, 0.2213], ["Si", 0.5, 1.0, 0.2213], ["Si", 0.6667, 0.3333, 0.2213], ["Si", 0.8333, 0.6667, 0.2213], ["Si", 0.8333, 0.1667, 0.2213], ["C", 0.1667, 0.6667, 0.2352], ["C", 0.3333, 0.0, 0.2352], ["C", 0.1667, 0.1667, 0.2352], ["C", 0.3333, 0.5, 0.2352], ["C", 0.5, 0.8333, 0.2352], ["C", 0.5, 0.3333, 0.2352], ["C", 0.6667, 0.6667, 0.2352], ["C", 0.8333, 0.0, 0.2352], ["C", 0.6667, 0.1667, 0.2352], ["C", 0.8333, 0.5, 0.2352], ["C", 0.0, 0.8333, 0.2352], ["C", 0.0, 0.3333, 0.2352], ["H", 0.1667, 0.6667, 0.2587], ["H", 0.3333, 0.0, 0.2587], ["H", 0.1667, 0.1667, 0.2587], ["H", 0.3333, 0.5, 0.2587], ["H", 0.5, 0.8333, 0.2587], ["H", 0.5, 0.3333, 0.2587], ["H", 0.6667, 0.6667, 0.2587], ["H", 0.8333, 0.0, 0.2587], ["H", 0.6667, 0.1667, 0.2587], ["H", 0.8333, 0.5, 0.2587], ["H", 0.0, 0.8333, 0.2587], ["H", 0.0, 0.3333, 0.2587], ["O", 0.9949, 0.495, 0.9633], ["Sm", 0.43, 0.6245, 0.9338], ["O", 0.1665, 0.5919, 0.78], ["Sm", 0.1514, 0.1986, 0.9302], ["O", 0.2904, 0.5442, 0.718], ["O", 0.5065, 0.495, 0.964], ["O", 0.5575, 0.813, 0.7966], ["Sm", 0.0448, 0.7416, 0.8723], ["O", 0.4608, 0.2285, 0.6858], ["O", 0.2012, 0.9828, 0.7677], ["Ti", 0.1295, 0.5918, 0.6662], ["O", 0.34, 0.5619, 0.8818], ["O", 0.2366, 0.2772, 0.6934], ["O", 0.6439, 0.8153, 0.9631], ["O", 0.1718, 0.6547, 0.8487], ["O", 0.8538, 0.1886, 0.6382], ["O", 0.0828, 0.3492, 0.9099], ["Ti", 0.1482, 0.2721, 0.8295], ["O", 0.5054, 0.4987, 0.6388], ["Ti", 0.6371, 0.6698, 0.666], ["Sm", 0.3374, 0.9925, 0.6704], ["Sm", 0.9958, 0.0112, 0.764], ["O", 0.8176, 0.6713, 0.6377], ["O", 0.6873, 0.4926, 0.7369], ["O", 0.5589, 0.1612, 0.7427], ["Ti", 0.4078, 0.7318, 0.71], ["O", 0.4885, 0.8469, 0.9138], ["Ti", 0.3862, 0.1277, 0.7683], ["Ti", 0.9743, 0.5112, 0.766], ["O", 0.2941, 0.4446, 0.8138], ["Sm", 0.7098, 0.9985, 0.9319], ["Ti", 0.6244, 0.6891, 0.7861], ["O", 0.1932, 0.3165, 0.6394], ["O", 0.2599, 0.9557, 0.846], ["O", 0.0576, 0.3425, 0.851], ["Ti", 0.1534, 0.5095, 0.8741], ["Sm", 0.0085, 0.1542, 0.6718], ["O", 0.7814, 0.1693, 0.6912], ["O", 0.5414, 0.2735, 0.8562], ["O", 0.8559, 0.1878, 0.9617], ["O", 0.8476, 0.4696, 0.796], ["O", 0.6579, 0.803, 0.6384], ["O", 0.3751, 0.3681, 0.914], ["O", 0.6413, 0.4679, 0.9063], ["O", 0.4947, 0.478, 0.6934], ["O", 0.6511, 0.3439, 0.9639], ["Ti", 0.8297, 0.3279, 0.6629], ["O", 0.9785, 0.4973, 0.6365], ["O", 0.4521, 0.8464, 0.7426], ["O", 0.8056, 0.7233, 0.6907], ["O", 0.1832, 0.3494, 0.9645], ["O", 0.9661, 0.1162, 0.7228], ["Ti", 0.2816, 0.4979, 0.7764], ["O", 0.5259, 0.0137, 0.9642], ["O", 0.9766, 0.6482, 0.743], ["O", 0.509, 0.1904, 0.9132], ["O", 0.1182, 0.8944, 0.9109], ["Ti", 0.3666, 0.1467, 0.8393], ["O", 0.8175, 0.5296, 0.8597], ["O", 0.0375, 0.1279, 0.8063], ["Ti", 0.342, 0.4008, 0.7229], ["O", 0.4414, 0.0037, 0.7924], ["Ti", 0.967, 0.4015, 0.9283], ["O", 0.2009, 0.3362, 0.7567], ["O", 0.0998, 0.9585, 0.6863], ["O", 0.385, 0.217, 0.8025], ["O", 0.5652, 0.7518, 0.691], ["Ti", 0.6613, 0.3254, 0.8906], ["Ti", 0.8425, 0.5907, 0.7121], ["O", 0.7606, 0.4041, 0.6946], ["O", 0.0301, 0.015, 0.9657], ["O", 0.7942, 0.7947, 0.7704], ["O", 0.1495, 0.8275, 0.6381], ["Ti", 0.9875, 0.8123, 0.6635], ["O", 0.0047, 0.6585, 0.6824], ["O", 0.3435, 0.1841, 0.962], ["O", 0.3204, 0.685, 0.9646], ["O", 0.6459, 0.5961, 0.8193], ["O", 0.4892, 0.9949, 0.6386], ["O", 0.0537, 0.566, 0.9018], ["O", 0.6905, 0.3252, 0.6381], ["Ti", 0.5619, 0.9527, 0.7725], ["O", 0.0342, 0.41, 0.6806], ["O", 0.7981, 0.2892, 0.9066], ["O", 0.2684, 0.2354, 0.8552], ["Sm", 0.4685, 0.4578, 0.8684], ["O", 0.4041, 0.2761, 0.7415], ["Ti", 0.5788, 0.3109, 0.7195], ["Ti", 0.3782, 0.3276, 0.664], ["Sm", 0.3476, 0.931, 0.9323], ["O", 0.7514, 0.0538, 0.7611], ["O", 0.9838, 0.7497, 0.8222], ["Ti", 0.5086, 0.3403, 0.9404], ["O", 0.8511, 0.6975, 0.963], ["O", 0.9846, 0.9778, 0.6383], ["O", 0.8858, 0.9294, 0.9189], ["O", 0.4674, 0.5685, 0.7615], ["O", 0.156, 0.8443, 0.9644], ["O", 0.2785, 0.6279, 0.6387], ["O", 0.2885, 0.7663, 0.6881], ["Sm", 0.2135, 0.8058, 0.8061], ["Ti", 0.8366, 0.1737, 0.729], ["O", 0.335, 0.1684, 0.6377], ["Ti", 0.977, 0.8559, 0.9408], ["Ti", 0.8144, 0.5788, 0.8226], ["O", 0.9249, 0.3549, 0.7445]]}, "definitions": "The barrier for holes is the channel's valence edge less the insulator's, and that for electrons is the insulator's conduction edge less the channel's. By our own rule, the glass's valence edge passes over one filled level for every 20 anions, which in oxides usually puts it 0.2 to 0.7 eV under the highest, and with nitrogen can put it further. Its conduction edge passes over up to as many empty levels that are spread over fewer than ten atoms.", "run_times": ["r²SCAN and HSE06 on the channel's crystal in our DFT code (8 atoms): 8 s on 16 vCPUs (Intel Xeon).", "melt, quench and vibrations of the glass with PET-MAD, 6 runs (97 atoms): 1,504 to 2,739 s each on 4 vCPUs (AMD EPYC).", "r²SCAN relaxation of the glass in our DFT code, 6 runs (97 atoms): 153 to 1,210 s each on 16 vCPUs (Intel Xeon).", "levels of the glass in our DFT code, once with HSE06 and twice with dielectric-dependent PBE0, 6 runs (97 atoms): 255 to 591 s each on 16 vCPUs (Intel Xeon).", "melt and quench of the insulator on the channel with PET-MAD, 10 runs (274 atoms): 869 to 2,784 s each on 16 vCPUs (AMD EPYC, Intel Xeon).", "r²SCAN relaxation of the stack in our DFT code, 10 runs (370 atoms): 229 to 608 s each on 16 vCPUs (Intel Xeon)."]}